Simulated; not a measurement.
{"material": "amorphous SiO₂/largely crystalline HfO₂ with an oxide layer of 50% Ag and 50% Ba", "family": "dipole layers between amorphous silica and largely crystalline hafnia", "design": {"dopant": "Ag", "codopant": "Ba", "share": 50}, "added_cations_1e14_per_cm2": {"Ag": 3.63, "Ba": 3.63}, "method": "Learned potentials made this structure. NEP89 quenched the two films, and PET-MAD relaxed them, and then, with every mass set to 25 u, melted the middle of the stack at 5000 K, held it at 3200 K for 4.5 ps, cooled it to 1400 K in 9 ps and then to 100 K, and relaxed it. r²SCAN at 500 eV (PAW, Γ point, dipole correction) then relaxed it for up to 12 steps, towards 0.12 eV/Å. Atoms tagged 0 stayed where the potentials put them, and those tagged 2 moved as one body. The undoped stacks' and crystalline oxides' values were calculated beforehand in the DFT code, with the same PAW files. A threshold shift is the vacuum step of a blank, which is the same stack with a layer of HfO₂, less this stack's.", "check_against_measurements": "This method missed its check: for six elements, differences between mean shifts were 0.32 V off, where 0.25 was allowed and predicting no change gives 0.44. That supports a large change's direction, and not its size. The other quantities are unchecked. No measured shift was compared for Ag. No measured shift was compared for Ba.", "limits": "There is no silicon channel, gate metal or fixed charge, and the layer was put at the interface by hand. The potentials have no explicit long-range electrostatics. PET-MAD's energies favour large dipoles more than r²SCAN's do, so it probably exaggerates differences between layers. The slab's free faces can set its gap. The melt's height is fixed by an assumed volume for each oxide, which the added thickness mostly repeats.", "note": "This is one small glass. Its step scatters from glass to glass by 0.6 to 1.2 V, depending on the layer, so only the mean of many is a prediction. A state's shares are as the DFT code divides it among the atoms, and another division would give other shares.", "zero_of_the_shifts": "The blank only adds HfO₂ to HfO₂, which should shift nothing, yet its vacuum step lies 0.26 ± 0.05 V from that of the stack with no layer, for an unknown cause. So the zero of these shifts is unsure by about that much, and those from the blank were mostly more negative than the measured ones.", "threshold_shift_of_all_cells_V": {"mean": -1.157, "standard_error": 0.089, "cells": 121, "mean_from_the_stack_with_no_layer": -0.899}, "r2SCAN": {"vacuum_step_hafnia_less_silica_eV": -0.6, "slab_gap_eV": 2.444, "highest_filled_state_shares": {"O": 0.44, "Si": 0.0, "Hf": 0.03, "Ag": 0.51, "Ba": 0.02}, "lowest_empty_state_shares": {"O": 0.47, "Si": 0.07, "Hf": 0.0, "Ag": 0.45, "Ba": 0.01}, "threshold_shift_V": -0.971, "largest_force_left_eV_per_angstrom": 0.232, "dopants": {"Ag": {"effective_coordination_number": 3.05, "oxygen_bond_angstrom": 2.295, "share_of_its_oxygens_on_Si": 0.67, "share_of_its_oxygens_on_Hf": 0.33}, "Ba": {"effective_coordination_number": 4.62, "oxygen_bond_angstrom": 2.64, "share_of_its_oxygens_on_Si": 0.5, "share_of_its_oxygens_on_Hf": 0.5}}, "Si_O_Si_bridges": 46, "oxygens_on_one_Si": 5, "O_O_bonds": 0}, "structure_from_the_learned_potentials": {"cell_angstrom": [10.5, 10.5, 29.0], "elements": "O Si Si O O Si Si O O Si O O O O O O Si Si O O O O O Si O O O O O Si O O Si Si Si O O O O O Si O Si O O Si O Si O O O O O O Si Si Si O Si O Si O O O O O Si Si Si O O O O O O O Hf O O Hf Hf O Hf O Hf O O Hf O O O Hf O O Hf O Hf O O Hf O O O O Hf O O O Hf Hf O O O Hf O Hf O Hf O O O Hf O Hf O Hf O O O Hf O O Hf O O Hf O Hf O O O Hf O O Ag Ag O Ba O Ag O Ag Ba Ba O Ba O O", "tags": "01110110100100100000110011110000010110001101001101000110001101001101100012212112121121211212222111121122221221122221211121122112121112212211212211111111111111", "positions_angstrom": [[3.617, 1.126, 7.308], [0.191, 2.924, 11.198], [8.205, 1.261, 11.821], [8.084, 0.865, 10.213], [2.63, 7.328, 5.482], [7.377, 6.499, 11.64], [2.822, 1.137, 11.261], [6.095, 4.151, 5.719], [7.366, 5.893, 13.103], [1.507, 3.139, 6.104], [9.418, 0.23, 5.935], [1.801, 8.354, 9.772], [2.141, 4.634, 5.865], [0.182, 6.115, 5.927], [5.995, 2.789, 10.08], [10.441, 2.784, 5.772], [6.279, 2.517, 5.909], [1.749, 6.162, 6.258], [7.219, 9.412, 6.787], [8.988, 1.961, 7.858], [2.609, 10.166, 11.91], [9.378, 2.335, 12.1], [2.459, 2.173, 5.208], [8.832, 9.543, 6.888], [4.883, 3.94, 12.287], [4.373, 8.601, 10.852], [7.883, 8.066, 11.653], [4.117, 8.525, 13.536], [9.32, 8.074, 6.492], [2.61, 7.685, 8.577], [4.846, 8.746, 6.248], [6.202, 2.205, 7.508], [6.778, 5.261, 6.709], [9.085, 8.847, 12.45], [9.443, 6.507, 6.863], [0.035, 1.562, 9.977], [6.806, 1.912, 12.326], [1.699, 2.822, 7.699], [9.465, 6.393, 8.495], [7.808, 2.2, 5.457], [0.933, 7.897, 11.052], [5.937, 6.513, 10.809], [3.26, 8.761, 6.025], [0.253, 6.48, 10.783], [5.09, 1.649, 5.192], [9.194, 1.832, 6.234], [2.916, 1.384, 9.666], [3.375, 8.741, 12.158], [9.324, 9.931, 8.387], [8.316, 5.586, 10.685], [3.969, 6.852, 8.891], [2.619, 8.9, 7.503], [6.53, 4.688, 8.209], [10.344, 9.036, 11.381], [5.488, 2.62, 11.652], [3.077, 2.262, 8.335], [6.088, 8.315, 7.154], [6.265, 6.781, 6.664], [9.73, 5.562, 9.914], [1.582, 1.988, 11.812], [3.602, 1.123, 5.677], [4.345, 1.46, 11.743], [8.343, 5.433, 6.364], [1.749, 6.509, 7.865], [8.567, 10.423, 12.69], [9.66, 8.156, 13.743], [5.746, 3.326, 8.586], [9.349, 0.954, 9.105], [5.095, 7.507, 9.902], [5.972, 8.356, 8.787], [3.092, 10.142, 5.175], [4.138, 3.494, 8.435], [1.774, 7.908, 18.283], [0.179, 7.914, 21.802], [0.228, 9.665, 23.756], [5.124, 0.306, 16.66], [1.594, 9.664, 22.282], [10.163, 4.082, 18.52], [2.596, 2.665, 20.233], [6.842, 2.657, 22.3], [8.151, 7.934, 19.708], [5.431, 0.912, 21.812], [4.666, 2.338, 17.118], [10.36, 1.277, 18.67], [9.434, 4.408, 23.392], [0.623, 4.13, 12.314], [8.286, 9.661, 23.822], [8.438, 4.556, 19.462], [2.108, 4.459, 18.193], [7.954, 4.407, 22.013], [4.778, 4.076, 18.432], [6.842, 6.158, 22.3], [3.029, 9.662, 23.816], [8.288, 6.161, 23.822], [1.593, 2.663, 22.279], [5.048, 1.359, 18.965], [3.047, 7.901, 19.831], [0.571, 6.154, 16.362], [2.302, 0.889, 18.244], [6.846, 9.659, 22.296], [9.494, 6.483, 19.264], [1.93, 9.703, 20.217], [5.472, 2.657, 23.772], [5.427, 4.407, 21.814], [1.592, 6.164, 22.282], [2.708, 7.914, 21.998], [7.122, 6.125, 20.18], [7.957, 7.909, 22.008], [9.432, 7.91, 23.392], [3.326, 4.518, 19.752], [7.888, 2.691, 20.11], [5.428, 7.903, 21.813], [8.287, 2.657, 23.825], [9.435, 0.91, 23.391], [5.473, 6.156, 23.773], [0.808, 9.919, 18.278], [0.177, 4.412, 21.8], [3.385, 0.788, 19.886], [6.769, 8.025, 18.239], [4.822, 6.515, 16.562], [0.23, 2.663, 23.757], [1.093, 2.672, 17.583], [4.332, 9.382, 19.355], [4.176, 4.411, 23.394], [5.472, 9.66, 23.763], [0.669, 5.925, 18.265], [2.844, 2.624, 16.411], [2.711, 0.911, 21.996], [4.347, 6.391, 19.563], [4.176, 7.91, 23.394], [1.893, 6.104, 20.188], [9.56, 9.341, 19.218], [8.639, 0.849, 19.639], [2.707, 4.416, 21.998], [0.228, 6.161, 23.758], [5.993, 10.044, 18.282], [0.182, 0.917, 21.8], [4.177, 0.91, 23.392], [7.175, 9.776, 20.201], [10.366, 2.598, 16.06], [7.959, 0.91, 22.005], [5.771, 6.013, 18.14], [3.03, 2.662, 23.809], [3.03, 6.164, 23.813], [8.167, 2.74, 16.333], [2.742, 4.243, 12.317], [6.033, 3.018, 15.942], [2.422, 7.781, 15.701], [2.105, 7.68, 12.19], [4.826, 9.902, 14.88], [0.876, 9.815, 16.362], [6.012, 0.177, 9.396], [0.41, 0.826, 14.346], [5.494, 5.051, 14.537], [10.265, 4.031, 9.935], [9.84, 5.5, 14.118], [7.614, 0.683, 18.016], [7.424, 4.879, 17.836]]}, "structure_after_r2SCAN": {"cell_angstrom": [10.5, 10.5, 29.0], "elements": "O Si Si O O Si Si O O Si O O O O O O Si Si O O O O O Si O O O O O Si O O Si Si Si O O O O O Si O Si O O Si O Si O O O O O O Si Si Si O Si O Si O O O O O Si Si Si O O O O O O O Hf O O Hf Hf O Hf O Hf O O Hf O O O Hf O O Hf O Hf O O Hf O O O O Hf O O O Hf Hf O O O Hf O Hf O Hf O O O Hf O Hf O Hf O O O Hf O O Hf O O Hf O Hf O O O Hf O O Ag Ag O Ba O Ag O Ag Ba Ba O Ba O O", "tags": "01110110100100100000110011110000010110001101001101000110001101001101100012212112121121211212222111121122221221122221211121122112121112212211212211111111111111", "positions_angstrom": [[3.617, 1.126, 7.308], [0.166, 2.945, 11.153], [8.174, 1.305, 11.811], [8.056, 0.907, 10.196], [2.63, 7.328, 5.482], [7.36, 6.576, 11.598], [2.833, 1.186, 11.245], [6.095, 4.151, 5.719], [7.224, 6.069, 13.084], [1.507, 3.139, 6.104], [9.418, 0.23, 5.935], [1.812, 8.37, 9.761], [2.141, 4.634, 5.865], [0.182, 6.115, 5.927], [5.98, 2.801, 10.083], [10.441, 2.784, 5.772], [6.279, 2.517, 5.909], [1.749, 6.162, 6.258], [7.219, 9.412, 6.787], [8.988, 1.961, 7.858], [2.603, 10.226, 11.884], [9.355, 2.38, 12.062], [2.459, 2.173, 5.208], [8.832, 9.543, 6.888], [4.858, 4.053, 12.231], [4.356, 8.627, 10.83], [7.883, 8.127, 11.544], [4.14, 8.6, 13.498], [9.32, 8.074, 6.492], [2.61, 7.685, 8.577], [4.846, 8.746, 6.248], [6.202, 2.205, 7.508], [6.778, 5.261, 6.709], [9.082, 8.925, 12.342], [9.443, 6.507, 6.863], [0.018, 1.585, 9.958], [6.791, 1.986, 12.324], [1.699, 2.822, 7.699], [9.465, 6.393, 8.495], [7.808, 2.2, 5.457], [0.912, 7.952, 11.028], [5.928, 6.529, 10.768], [3.26, 8.761, 6.025], [0.268, 6.514, 10.776], [5.09, 1.649, 5.192], [9.194, 1.832, 6.234], [2.95, 1.366, 9.65], [3.367, 8.814, 12.143], [9.324, 9.931, 8.387], [8.338, 5.608, 10.734], [3.969, 6.852, 8.891], [2.619, 8.9, 7.503], [6.53, 4.688, 8.209], [10.315, 9.11, 11.243], [5.475, 2.709, 11.668], [3.077, 2.262, 8.335], [6.088, 8.315, 7.154], [6.265, 6.781, 6.664], [9.733, 5.594, 9.925], [1.594, 2.067, 11.728], [3.602, 1.123, 5.677], [4.326, 1.545, 11.768], [8.343, 5.433, 6.364], [1.749, 6.509, 7.865], [8.504, 10.445, 12.627], [9.74, 8.168, 13.564], [5.746, 3.326, 8.586], [9.326, 0.954, 9.108], [5.081, 7.53, 9.885], [5.972, 8.356, 8.787], [3.092, 10.142, 5.175], [4.138, 3.494, 8.435], [0.993, 8.676, 18.01], [-0.649, 8.705, 21.525], [-0.6, 10.456, 23.479], [4.326, 1.018, 16.38], [0.766, 10.454, 22.004], [9.468, 4.842, 18.437], [1.768, 3.446, 19.913], [6.014, 3.448, 22.023], [7.373, 8.715, 19.455], [4.603, 1.702, 21.534], [3.948, 3.11, 16.863], [9.591, 2.041, 18.463], [8.606, 5.198, 23.115], [0.586, 4.118, 12.328], [7.458, 10.452, 23.545], [7.696, 5.332, 19.294], [1.403, 5.276, 17.952], [7.126, 5.197, 21.736], [4.049, 4.81, 18.218], [6.014, 6.948, 22.023], [2.201, 10.452, 23.539], [7.46, 6.952, 23.545], [0.765, 3.453, 22.002], [4.281, 2.111, 18.702], [2.276, 8.681, 19.552], [-0.219, 6.795, 16.201], [1.532, 1.638, 17.978], [6.018, 10.45, 22.018], [8.726, 7.263, 19.06], [1.147, 10.476, 19.947], [4.644, 3.448, 23.495], [4.599, 5.197, 21.536], [0.764, 6.954, 22.004], [1.88, 8.705, 21.72], [6.337, 6.908, 19.928], [7.129, 8.7, 21.731], [8.604, 8.7, 23.114], [2.601, 5.309, 19.508], [7.107, 3.46, 19.873], [4.6, 8.693, 21.536], [7.459, 3.447, 23.548], [8.606, 1.701, 23.114], [4.645, 6.946, 23.495], [0.024, 10.673, 18.018], [-0.651, 5.203, 21.523], [2.61, 1.555, 19.621], [6.017, 8.793, 17.978], [4.228, 7.172, 16.264], [-0.598, 3.454, 23.48], [0.37, 3.472, 17.526], [3.558, 10.166, 19.101], [3.348, 5.202, 23.117], [4.644, 10.45, 23.486], [-0.083, 6.705, 18.096], [2.103, 3.379, 16.167], [1.883, 1.702, 21.718], [3.572, 7.178, 19.243], [3.348, 8.701, 23.117], [1.136, 6.899, 19.944], [8.772, 10.118, 18.954], [7.849, 1.619, 19.386], [1.879, 5.206, 21.721], [-0.6, 6.952, 23.481], [5.218, 10.8, 18.014], [-0.646, 1.708, 21.523], [3.349, 1.7, 23.115], [6.381, 10.556, 19.933], [9.756, 3.426, 15.924], [7.131, 1.7, 21.728], [5.062, 6.733, 17.885], [2.202, 3.453, 23.531], [2.202, 6.955, 23.536], [7.448, 3.44, 16.203], [2.713, 4.32, 12.213], [5.283, 3.779, 15.689], [1.281, 8.485, 15.236], [2.07, 7.778, 12.193], [4.383, 10.114, 14.899], [0.103, 10.578, 16.108], [5.924, 0.193, 9.544], [0.622, 1.905, 14.395], [4.991, 5.865, 14.219], [10.283, 4.07, 9.914], [9.516, 5.517, 14.096], [6.837, 1.465, 17.75], [6.732, 5.585, 17.643]]}, "run_times": ["melt and quench of 2 cells with the learned potential PET-MAD, 64 runs (158 atoms): 1,926 to 5,491 s each on 4 vCPUs (AMD EPYC, Intel Xeon).", "r²SCAN relaxation, 122 runs (158 atoms): 113 to 1,238 s each on 16 vCPUs (AMD EPYC, Intel Xeon).", "HSE06 single point, 3 runs (158 atoms): 436 to 869 s each on 16 vCPUs (AMD EPYC, Intel Xeon)."]}